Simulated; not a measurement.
{"formula": "Na3Cd2PdO6", "space_group": "C2/m", "property": "band gap", "method": {"name": "HSE06, without phonons or spin–orbit coupling", "program": "dft", "known_error": "In our tests HSE06 and r²SCAN disagreed on which magnets are half-metals, as on Co₂MnSi and Co₂FeSi, and we have no test of one spin's gap against measurement."}, "notes": ["HSE06 exaggerates a metal's splitting of the spins, and can make a half-metal of one that really has no such gap, or no moments.", "The calculation keeps the crystal's symmetry, so it could miss a gap that needs orbitals or charges to order, or atoms to pair.", "Spin–orbit coupling, which is left out, can open a gap in a partly filled 4d or 5d shell.", "The remaining notes are on the crystal's structure and ground state.", "Without a U, r²SCAN can turn an insulating oxide or halide with moments into a metal.", "r²SCAN can give a metal moments that are too large, or that the real one lacks, and can choose the wrong order."], "values": {"band_gap_eV": 0.0, "gap_of_one_spin_eV": 3.35, "sizes_of_the_largest_moments_within_atomic_spheres_μB": {"O": 0.33}}, "structure": {"cell": {"a": 5.652, "b": 9.75, "c": 5.649, "beta": 110.07}, "sites": [["Na", "2a", 0, 0, 0], ["Na", "4g", 0, 0.3331, 0], ["Cd", "4h", 0, 0.1677, 0.5], ["Pd", "2d", 0, 0.5, 0.5], ["O", "4i", 0.2759, 0, 0.709], ["O", "8j", 0.2202, 0.3515, 0.718]], "relaxed_in": "r²SCAN", "starting_structure": "a calculated one from the Alexandria database"}, "ground_state": {"method": "r²SCAN", "program": "dft", "energy_above_hull_meV_per_atom": 22, "band_gap_eV": 0.0, "magnetic_order": "ferromagnetic"}, "notes_on_the_results": {"notes": ["It is a half-metal in HSE06: the majority spin has a gap of 3.35 eV, with the Fermi level about 0.2 eV above the gap's lower edge.", "In r²SCAN it is a half-metal too.", "The remaining notes are on the crystal's structure and ground state.", "The ground state's Fermi level lies about 0.4 eV below a gap of about 1.7 eV, with 1 hole between them for every 12 atoms."]}, "run_times": {"this_property": ["HSE06 single point with band energies (12 atoms, 5×5×5 k-mesh, bands at 15 k-points, spin-polarised): 95 s on 16 vCPUs (Intel Xeon).", "PBEsol+U single point (12 atoms, 3×3×3 k-mesh, spin-polarised): 4 s on 4 vCPUs (AMD EPYC).", "HSE06 single point (12 atoms, 5×5×5 k-mesh, spin-polarised): 75 s on 16 vCPUs (Intel Xeon).", "Together these used 46 vCPU-minutes."]}}